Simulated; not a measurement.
{"formula": "Sc6As5Te", "space_group": "C2/m", "property": "orbital make-up of the electronic states", "method": {"name": "r²SCAN, with Löwdin's projections of the states", "program": "our DFT code", "known_error": "In our tests on 61 crystals, our DFT code and VASP agreed within 0.05 eV on a centre and 1 point on a share nine times in ten, but another choice of orbitals often changes a share by 10 to 60% of itself, and typically moves a centre by 0.1 eV, or by 0.3 for an early metal's d and 0.7 for a metal's p."}, "notes": ["Our DFT code projects the states on free atoms' orbitals, made orthogonal by Löwdin's method, and our own script averages over energy, so counts and shares are approximate.", "A shell's centre is the mean energy of the middle 80% of its filled states, over all its element's atoms, and its marks are the means around their 10% and 90% points. Its count includes its share of the bonds, so a formally empty shell has one too.", "Energies are from the Fermi level, and states are counted down to −17 eV. A shell may have gaps between its marks, so its centre is a mean and needn't be a level. Weight in a distant band can pull a mark far out, and the centre too.", "Densities of states are of both spins, and are converged to about 5%, except beside narrow peaks and in dips. Those at the Fermi level are averaged over about 0.1 eV, so beside a steep edge they take in its tail.", "The rest of the states lies in shells that aren't named, such as most elements' outer s, or in no orbital, as between the atoms. Most metals' empty p shells aren't projected on, so their neighbours' counts and shares take in part of that weight.", "The d shell of Sc is wide enough to take in part of the neighbours' states, so its weight in the filled states and at the Fermi level can be too high.", "These states are calculated without spin–orbit coupling, which would split Te 5p."], "values": {"filled_shells": {"Sc 3d": {"electrons_per_atom": 1.8, "centre_eV": null, "lower_mark_eV": null, "upper_mark_eV": -1.1}, "As 4s": {"electrons_per_atom": 1.6, "centre_eV": -11.17, "lower_mark_eV": -11.7, "upper_mark_eV": -10.3}, "As 4p": {"electrons_per_atom": 4.1, "centre_eV": -3.08, "lower_mark_eV": -4.8, "upper_mark_eV": -1.9}, "Te 5s": {"electrons_per_atom": 1.7, "centre_eV": -12.45, "lower_mark_eV": -12.8, "upper_mark_eV": -10.9}, "Te 5p": {"electrons_per_atom": 4.6, "centre_eV": -4.06, "lower_mark_eV": -5.2, "upper_mark_eV": -2.2}}, "states_at_the_fermi_level_per_eV_per_atom": 0.2, "mean_states_per_eV_per_atom_in_ranges_from_the_fermi_level": {"−1.5 to 0 eV": 0.13, "−0.3 to 0 eV": 0.16, "0 to 0.3 eV": 0.26, "0 to 1.5 eV": 0.63}, "shares_at_the_fermi_level_percent": {"Sc 3d": 83, "As 4p": 10, "Te 5p": 2, "the rest": 5}, "states_at_the_fermi_level_per_eV_per_atom_of_its_element": {"Sc 3d": 0.33, "As 4s": 0.001, "As 4p": 0.046, "Te 5s": 0.001, "Te 5p": 0.047}}, "structure": {"cell": {"a": 6.796, "b": 11.75, "c": 6.787, "beta": 109.54}, "sites": [["Sc", "4i", 0.2351, 0, 0.7575], ["Sc", "8j", 0.2376, 0.1755, 0.2404], ["As", "2a", 0, 0, 0], ["As", "4g", 0, 0.3384, 0], ["As", "4h", 0, 0.1674, 0.5], ["Te", "2d", 0, 0.5, 0.5]], "relaxed_in": "r²SCAN", "starting_structure": "a calculated one from the Alexandria database"}, "ground_state": {"method": "r²SCAN", "program": "our DFT code", "energy_above_hull_meV_per_atom": 14, "magnetic_order": "none"}, "notes_on_the_results": {"notes": ["Part of Sc 3d lies far down, among the s bands, which pull its lower mark down to −7.8 eV, and can pull its centre too, which comes out at −2.96 eV, so neither is given as a value.", "Within 1.5 eV of the Fermi level the density of states, per eV and atom and averaged over about 0.1 eV, is highest (1.30) at the upper end of that range. Within 1.5 eV of the Fermi level it is lowest (0.078) at −0.85 eV."]}, "run_times": {"this_property": ["Our DFT code, r²SCAN single point with density of states (12 atoms, 294 k-points, 1,584-point k-mesh for the density of states): 50 s on 16 vCPUs (AMD EPYC)."]}}